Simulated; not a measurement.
{"formula": "MnB4", "space_group": "Pnnm", "property": "the elastic constants, and the bulk, shear and Young's moduli", "method": {"name": "small strains, starting from the crystal as relaxed in r²SCAN+rVV10", "program": "our DFT code", "run_in": "r²SCAN+rVV10", "as_run": ["Our DFT code strained the relaxed crystal, in r²SCAN+rVV10."], "in_general": "The cell is strained slightly along each independent direction, its atoms are relaxed, and the elastic constants are read from the stresses, in the ground state's own method and magnetic order. The moduli are Hill's means for a dense polycrystal at 0 K. They say how a perfect crystal gives at first, and nothing of when it yields or breaks. Our DFT code, VASP or ABINIT gives the forces and stresses, and our own scripts fit the constants to them. Outside our DFT code they also relax the atoms, and they correct VASP's stress for its cutoff."}, "notes": ["Our DFT code strained the relaxed crystal, in r²SCAN+rVV10."], "structure": {"cell": {"a": 4.587, "b": 5.335, "c": 2.934}, "sites": [["Mn", "2a", 0, 0, 0], ["B", "4g", 0.1663, 0.3694, 0], ["B", "4g", 0.2349, 0.6837, 0]], "relaxed_in": "r²SCAN+rVV10", "starting_structure": "a calculated one from the Materials Project"}, "values": {"bulk_modulus_in_GPa": 283, "shear_modulus_in_GPa": 265, "Young's_modulus_in_GPa": 606}, "notes_on_the_results": {"notes": ["Elastic constants in GPa (atoms relaxed under strains of about 2%, x along a and y in the plane of a and b): C₁₁ = 560, C₁₂ = 84.0, C₁₃ = 111, C₂₂ = 942, C₂₃ = 87.6, C₃₃ = 541, C₄₄ = 257, C₅₅ = 260, C₆₆ = 246.", "A polycrystal, by Hill's mean: bulk modulus 283 GPa, shear modulus 265 GPa, Young's modulus 606 GPa, Poisson's ratio 0.14."]}, "run_times": {"this_calculation": ["Our DFT code, r²SCAN+rVV10 relaxation in a fixed cell for the elastic constants, 7 runs (20 atoms, 13×13×13 k-mesh, spin-polarised): from 4.9 min to 19 min (both of those: 5 steps) on 16 vCPUs, summing to 62 min."]}}